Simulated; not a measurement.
{"formula": "In7AlP8", "space_group": "F-43m", "property": "surface energy and band edges", "of": {"face": "(1 1 0)", "terminations": ["P, with In4P2 at 0.09 Å beneath it as cut", "In3AlP4, with P at 1.97 Å beneath it as cut"]}, "method": {"name": "r²SCAN+rVV10 on a slab, with HSE06 for the band edges that are marked so", "program": "dft", "known_error": "In our tests on ten faces, ionisation energies were on average 0.4 eV off in HSE06 and 0.8 in r²SCAN, and up to 1.1 and 1.7 too low (MgO), and seven faces' affinities 0.3 and 0.4 eV off on average, and up to 0.9 and 1.2; the surface energy is untested."}, "notes": ["The cut breaks 7.3 In–P (2.52 to 2.56 Å) and 1.0 Al–P (2.41 Å) bonds per nm², for the two new faces together.", "The slab's two sides differ, so its energy and stress are their means, and any pair of numbers is in the order of the terminations.", "The slab is bare and stoichiometric. A learned potential (PET-OMat) chose its cut and starting positions, from which r²SCAN+rVV10 relaxed it, with its middle held. A reconstruction may have been missed.", "The remaining notes are on the crystal's structure and ground state.", "The gap in r²SCAN+rVV10 is typically 20 to 30% too narrow, by our tests."], "values": {"mean_surface_energy_J_per_m2": 0.87, "ionisation_energy_eV": [5.45, 5.5], "electron_affinity_eV": [4.1, 4.15], "ionisation_energy_hse06_eV": [5.63, 5.69], "electron_affinity_hse06_eV": [3.93, 3.99], "mean_tensile_surface_stress_averaged_over_directions_N_per_m": 0.5, "outer_atoms_move_out_from_slab_middle_A": [{"P": 0.11}, {"P": {"least": 0.16, "greatest": 0.3}, "In": -0.39, "Al": -0.54}]}, "structure": {"cell": {"a": 11.663}, "sites": [["In", "4a", 0, 0, 0], ["In", "24g", 0.0006, 0.25, 0.25], ["Al", "4b", 0.5, 0.5, 0.5], ["P", "16e", 0.3806, 0.3806, 0.3806], ["P", "16e", 0.875, 0.875, 0.875]], "relaxed_in": "r²SCAN+rVV10", "starting_structure": "an ordered model of a disordered alloy, made by putting other elements into a structure from the Materials Project or the Crystallography Open Database and relaxing it with the learned potential PET-OMat", "slab": {"atoms": 80, "thickness_A": 20.6, "surface_cell": {"a": 8.25, "b": 11.66, "gamma": 90.0}}}, "ground_state": {"method": "r²SCAN+rVV10", "program": "dft", "energy_above_hull_meV_per_atom": 9, "magnetic_order": "none"}, "run_times": {"this_property": ["The learned potential PET-OMat, first guess at the structure, which DFT may not use (16 atoms): 8 s on 4 vCPUs (Intel Xeon).", "The learned potential PET-OMat, screening and relaxations of candidate slabs, 4 runs (at most 128 atoms): from 1.9 min (1 face) to 6.1 min (7 faces) on 16 vCPUs, summing to 13 min.", "r²SCAN+rVV10 single point, 21 runs: from 13 s (48 atoms, 9 k-points, cell with vacuum) to 12 min (160 atoms, 16 k-points, cell with vacuum) on 16 vCPUs (AMD EPYC), summing to 49 min.", "r²SCAN+rVV10 single point, 6 runs: from 13 s (16 atoms, 36 k-points) to 31 s (32 atoms, 24 k-points) on 4 vCPUs (AMD EPYC), summing to 2.2 min.", "r²SCAN+rVV10 relaxation in a fixed cell, 4 runs (4 k-points, cell with vacuum): from 14 s (32 atoms, 5 steps) to 47 s (80 atoms, 4 steps) on 16 vCPUs (AMD EPYC), summing to 1.8 min.", "r²SCAN+rVV10 single point with band energies, 2 runs (cell with vacuum): 27 s (48 atoms, 9 k-points, bands at 11 k-points) and 1.8 min (80 atoms, 6 k-points, bands at 14 k-points) on 16 vCPUs (AMD EPYC).", "r²SCAN+rVV10 single point with band energies, 2 runs (16 atoms, bands at 1 k-point): 7 s (16 k-points) and 8 s (4×4×4 k-mesh) on 4 vCPUs (AMD EPYC).", "HSE06 single point (16 atoms, 4×4×4 k-mesh): 32 s on 16 vCPUs (AMD EPYC).", "HSE06 single point, 2 runs (4 k-points, cell with vacuum): 6.0 min (32 atoms) and 19 min (48 atoms) on 16 vCPUs (AMD EPYC).", "Together these used 24 vCPU-hours.", "These runs were for 7 cuts of its faces together."]}}